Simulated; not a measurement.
{"formula": "CaYIn2", "space_group": "Fm-3m", "property": "orbital make-up of the electronic states", "method": {"name": "r²SCAN, with Löwdin's projections of the states", "program": "our DFT code", "known_error": "In our tests on 61 crystals, our DFT code and VASP agreed within 0.05 eV on a centre and 1 point on a share nine times in ten, but another choice of orbitals often changes a share by 10 to 60% of itself, and typically moves a centre by 0.1 eV, or by 0.3 for an early metal's d and 0.7 for a metal's p."}, "notes": ["Our DFT code projects the states on free atoms' orbitals, made orthogonal by Löwdin's method, and our own script averages over energy, so counts and shares are approximate.", "A shell's centre is the mean energy of the middle 80% of its filled states, over all its element's atoms, and its marks are the means around their 10% and 90% points. Its count includes its share of the bonds, so a formally empty shell has one too.", "Energies are from the Fermi level, and states are counted down to −17 eV. A shell may have gaps between its marks, so its centre is a mean and needn't be a level. Weight in a distant band can pull a mark far out, and the centre too.", "Densities of states are of both spins, and are converged to about 5%, except beside narrow peaks and in dips. Those at the Fermi level are averaged over about 0.1 eV, so beside a steep edge they take in its tail.", "The rest of the states lies in shells that aren't named, such as most elements' outer s, or in no orbital, as between the atoms. Most metals' empty p shells aren't projected on, so their neighbours' counts and shares take in part of that weight.", "The empty d shell of Ca is projected on for the shares, and not for the counts.", "The d shells of Ca and Y are wide enough to take in part of the neighbours' states, so their weight in the filled states and at the Fermi level can be too high.", "These states are calculated without spin–orbit coupling, which would split In 5p."], "caution": "The crystal's structure or ground state is in some doubt; see the notes after the results.", "structure": {"cell": {"a": 7.586}, "sites": [["Ca", "4a", 0, 0, 0], ["Y", "4b", 0.5, 0.5, 0.5], ["In", "8c", 0.25, 0.25, 0.25]], "relaxed_in": "r²SCAN", "starting_structure": "a calculated one from the Alexandria database"}, "values": {"filled_shells": {"Y 4d": {"electrons_per_atom": 2.1, "centre_eV": -2.1, "lower_mark_eV": -5.6, "upper_mark_eV": -0.3}, "In 5s": {"electrons_per_atom": 1.3, "centre_eV": -5.69, "lower_mark_eV": -7.1, "upper_mark_eV": -3.0}, "In 5p": {"electrons_per_atom": 2.5, "centre_eV": -1.97, "lower_mark_eV": -4.9, "upper_mark_eV": -0.5}}, "states_at_the_fermi_level_per_eV_per_atom": 0.48, "mean_states_per_eV_per_atom_in_ranges_from_the_fermi_level": {"−1.5 to 0 eV": 0.5, "−0.3 to 0 eV": 0.47, "0 to 0.3 eV": 0.5, "0 to 1.5 eV": 0.99}, "shares_at_the_fermi_level_percent": {"In 5p": 36, "Y 4d": 35, "Ca 3d": 18, "In 5s": 7, "the rest": 4}, "states_at_the_fermi_level_per_eV_per_atom_of_its_element": {"Ca 3d": 0.34, "Y 4d": 0.68, "In 5s": 0.064, "In 5p": 0.35}}, "ground_state": {"method": "r²SCAN", "program": "our DFT code", "energy_above_hull_meV_per_atom": 28, "magnetic_order": "none"}, "notes_on_the_results": {"notes": ["Within 1.5 eV of the Fermi level the density of states, per eV and atom and averaged over about 0.1 eV, is highest (1.96) at +1.30 eV. Within 1.5 eV of the Fermi level it is lowest (0.34) at −0.70 eV.", "The remaining notes are on the crystal's structure and ground state.", "Another structure of this formula, one from Alexandria in space group P4/mmm, lies 19 meV per atom below the crystal."]}, "run_times": {"this_property": ["Our DFT code, r²SCAN single point with density of states, 2 runs (4 atoms, 8×8×8 k-mesh, 15×15×15 k-mesh for the density of states): 10 s each on 4 vCPUs (AMD EPYC).", "Of these, the runs added for the analysis of the shells (methods run: r²SCAN) used 40 vCPU-seconds.", "Of these, the runs added for the analysis of the Fermi level (methods run: r²SCAN) used 40 vCPU-seconds.", "A calculation may also rest on runs that weren't added for it."]}}